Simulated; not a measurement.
{"formula": "GdYO2", "space_group": "R-3m", "property": "magnetic ground state among collinear orders", "method": {"name": "r²SCAN", "program": "dft", "known_error": "On compounds whose moments are Gd's in our tests, it told rightly whether a magnet has a net moment or is an antiferromagnet in 74 of 88, and gave a net moment to 14 of the 68 antiferromagnets. Its competing phases and elements may have used one too. Put on one zero, their energies agreed within 0.13 meV per atom in nine of ten, but about one magnetic run in fifty ended in another state."}, "notes": ["The moments are spins alone, and a site's is that within a sphere whose radius is about 0.4 of its atom's shortest bond.", "Without a U, r²SCAN can turn an insulating oxide or halide with moments into a metal.", "r²SCAN can choose the wrong magnetic order in a metal."], "caution": "Some of these results are doubtful; see the notes after them.", "structure": {"cell": {"a": 3.586, "c": 19.66}, "sites": [["Gd", "3a", 0, 0, 0], ["Y", "3b", 0, 0, 0.5], ["O", "6c", 0, 0, 0.1136]], "relaxed_in": "r²SCAN", "starting_structure": "a calculated one from the Alexandria database"}, "values": {"magnetic_order": "antiferromagnetic", "kind_of_order_is_decided_in_this_method": true, "net_moment_μB_per_formula_unit": 0.0, "site_moments_μB": {"Gd": [6.91, -6.91]}, "list_of_orders": [{"order": "spins opposed in 2/3 of the Gd–Gd pairs at 3.59 Å, 2/3 at 6.22 Å and 2/3 at 6.87 Å", "energy_meV_per_magnetic_atom": -43}, {"order": "the ground state's order (spins opposed in 2/3 of the Gd–Gd pairs at 3.59 Å, 2/3 at 6.22 Å and 1/3 at 6.87 Å)", "energy_meV_per_magnetic_atom": -43}, {"order": "spins opposed in 2/3 of the Gd–Gd pairs at 3.59 Å, 1/3 at 6.22 Å and 2/3 at 6.87 Å", "energy_meV_per_magnetic_atom": -41}, {"order": "spins opposed in 2/3 of the Gd–Gd pairs at 3.59 Å, 1/3 at 6.22 Å and 1/3 at 6.87 Å", "energy_meV_per_magnetic_atom": -39}, {"order": "parallel spins", "energy_meV_per_magnetic_atom": 0}]}, "ground_state": {"method": "r²SCAN", "program": "dft", "energy_above_hull_meV_per_atom": 103}, "notes_on_the_results": {"notes": ["By their coarse meshes of k-points, the list's energies can be several meV off.", "Spins are opposed in 2/3 of the Gd–Gd pairs at 3.59 Å. The spins form alternating (101) layers, 3.1 Å apart.", "This is the lowest state found from seven collinear starts. The list's distances and energies, per Gd, are from rougher runs with fewer k-points, on the structure relaxed from parallel spins. With the two compared states relaxed and with the full k-points, this state lies 36 meV per Gd below parallel spins. The order that is lowest in the list has no final run to set against this one, so the pattern of the opposed spins is in doubt. The list leaves out further states, from −29 up.", "By our own fit to the orders' energies, the Gd–Gd pairs at 3.59 Å favour opposed spins, yet this order has 1/3 of them parallel. So a non-collinear order, which this search leaves out, may be lower.", "In its magnetic order, a distortion strains the crystal by up to 0.3%, which is averaged out in the structure that is given."]}}